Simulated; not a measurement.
{"fragment": "CO", "formula": "CO", "covered_by": "CO*, 10 in the cell, or 9.1 a nm²", "face": "Ir(211)", "about": "Part of a network of reactions for the thermal atomic layer deposition of Ir on itself. The slab was cut from the crystal at rev-vdW-DF2's lattice (a = 3.859 Å), and is 8.5 Å thick, with its lowest 50% of atoms held. It has (111) terraces three atoms wide, between (100) steps. In rev-vdW-DF2's tests of this slab with Cl, CO and an adatom, a finer k-mesh than the energies' moved an energy of adsorption by up to 0.008 eV (0.4%), a wider cell (where the site was the same) by 0.009 eV (0.5%), and more held layers by 0.02 eV (1.2%), where the percentages are of those energies' mean size.", "method": "Plane-wave PAW DFT in our DFT code. rev-vdW-DF2 made the structures and vibrations, from starts that learned potentials proposed, and r²SCAN+rVV10, optB88-vdW and RPBE are single points on those structures. optB88-vdW is close kin to rev-vdW-DF2, so their agreement shows little. RPBE has no dispersion, so it binds large fragments too weakly, to the slab and to each other. A star marks what is adsorbed. Energies are electronic, with no zero-point energy unless they say so. PET-MAD ran with D3 dispersion. The slab is Ir72, with its lowest 36 atoms held, in a cell of 1.09 nm² by 25 Å, with a dipole correction. Its k-mesh is 2×2 shifted for structures and 3×3 shifted for energies, which are extrapolated from a Gaussian smearing of 0.2 eV. Each energy had a search for lower electronic states. rev-vdW-DF2's also tested for a magnet, and the other methods have spin only where it found one. In a bond or a structure the slab's atoms are marked (s) and the layer's (l), and z is from the slab's highest atom under the layer alone. Atoms count as bonded within 1.22 times the sum of their covalent radii plus 0.1 Å, and hollows of different stacking aren't told apart. Wavenumbers are with the slab held still, so by the reduced mass the stretch of a bond to one of its atoms is too low, by up to about half where that atom is much the lighter. The layer is held still too, so the stretch of a heavy atom's bond to one of its light atoms can be several times too low. The layer's copies are spectators, and whatever the equation names is added to them. Every structure has that same count, which stay whole on the slab but are arranged anew, and its energy is taken against the layer alone, as its own search arranged it, which needn't be the lowest way. What is added can squeeze the spectators into the rest of a small cell, which can cost more than on a wide face at this coverage. Only a metal atom that is added, bare or in a complex, may bond to spectators, and not if one of its ligands is their like. Any other bond to one counts as another species, and so as another step. Whether such a layer would form, or last at a process's temperature, isn't tested here.", "the_layer_alone_in_rev-vdW-DF2": {"copies_by_their_bonds": {"C to 1 Ir": 10}}, "known_errors": ["Against 9 binding energies of H, O and small molecules on Ru, Rh and Ir, derived from measurements, the mean absolute error was 0.33 eV (29% of the mean size) in rev-vdW-DF2, 0.49 (43%) in r²SCAN+rVV10, 0.33 (29%) in optB88-vdW and 0.29 (25%) in RPBE. In rev-vdW-DF2, all of them were too strong. RPBE's error is mostly that of NH₃ and two alkanes, which it binds too weakly or not at all. In rev-vdW-DF2, 7 differences between them of over 0.2 eV (0.61 on average) were 25% off, and 100% had the right sign. So rev-vdW-DF2 missed our pass mark (0.2 eV and 25%, with differences under 50% off and 85% right in sign). Trends between faces are barely tested. No measured case had a halogen, a precursor or a large ligand, or was on Mo or a compound.", "That check is of clean faces. Among spectators only two values were checked, water's binding among O on Ru and CO's barrier to burning among O on Rh (with 0.44 of a layer, against the measured 0.5), and the mean absolute error was 0.18 eV (20% of the mean size) in rev-vdW-DF2, 0.33 (37%) in r²SCAN+rVV10, 0.18 (21%) in optB88-vdW and 0.27 (30%) in RPBE. These are too few for a pass.", "A lower arrangement may exist. A fragment that is no step's reactant has seldom had such a start.", "Of 161 random states and tops on covered faces, a search twice as long from another seed found one lower by over 0.1 eV for 29 (18%), by 1.12 eV at most, and only a higher one for 25. It found one for 1 of the 2 that had none.", "In 14 random cases with no spin in the narrower cells, VASP's r²SCAN+rVV10 gave the saddles' heights over their two ends within 0.008 eV of this program's on average (1.0% of their mean size), and 0.04 eV at worst."], "search": "The learned potential PET-MAD relaxed 68 starts, and then 32 changes to the lowest. Another learned potential relaxed the lowest again. DFT relaxed 5 of the proposed structures.", "reaction": "CO(g) → CO*", "its_energy_eV": {"covered": {"rev-vdW-DF2": -1.63, "r²SCAN+rVV10": -1.87, "optB88-vdW": -1.59, "RPBE": -0.88, "range": "0.99 eV, 66% of their mean size (0.28 eV without RPBE)", "signs": "agree"}, "clean": {"rev-vdW-DF2": -2.45, "r²SCAN+rVV10": -2.71, "optB88-vdW": -2.4, "RPBE": -2.14}}, "rise_from_the_clean_face_eV": {"rev-vdW-DF2": 0.83, "r²SCAN+rVV10": 0.85, "optB88-vdW": 0.8, "RPBE": 1.26, "range": "0.46 eV, 49% of their mean size (0.05 eV without RPBE)", "signs": "agree"}, "in_rev-vdW-DF2": {"bonded": "C to 1 Ir", "bonded_on_the_clean_face": "C to 1 Ir", "bonds_to_the_slab_Å": {"C1–Ir(s)": [1.86]}, "own_bonds_Å": {"C1–O2": 1.16}, "bader_charge_e": -0.13, "bader_charges_e": {"C1": 0.93, "O2": -1.06}, "work_function_eV": {"the_layer_alone": 6.43, "with_it": 6.46}, "wavenumbers_cm-1": "83 155 421 440 470 1988", "to_the_nearest_spectators_Å": ["C1–C(l) 2.77", "C1–C(l) 2.81", "O2–O(l) 2.91"], "structure_Å": "C1 0.00 0.00 1.79; O2 0.18 0.31 2.88; Ir(s) -0.24 -0.44 -0.01; C(l) -2.52 1.15 1.86; C(l) 1.85 -2.12 1.86; O(l) 2.63 1.73 2.22"}, "run_times": ["a search for a fragment's layers with the learned potential PET-MAD (116 atoms): 2,679 s on 16 vCPUs (AMD EPYC).", "anneals by molecular dynamics, and relaxations with a learned potential, and not DFT (92 atoms): 145 s on one shared H100.", "relaxations with a learned potential, and not DFT, 2 runs (92 to 94 atoms): 1 to 2 s each on one shared H100.", "rev-vdW-DF2 relaxation of a slab in our DFT code, 10 runs (92 to 94 atoms): 92 to 802 s each on 16 vCPUs (AMD EPYC, Intel Xeon).", "rev-vdW-DF2 single point on a slab in our DFT code, with a search for lower electronic states, 3 runs (92 to 94 atoms): 45 to 515 s each on 16 vCPUs (AMD EPYC, Intel Xeon).", "a search for a fragment's poses with the learned potential PET-MAD (74 atoms): 159 s on 16 vCPUs (AMD EPYC).", "a search for a fragment's poses among spectators with the learned potential PET-MAD (94 atoms): 359 s on 16 vCPUs (Intel Xeon).", "r²SCAN+rVV10 single point on a slab in our DFT code, with a search for lower electronic states, 2 runs (92 to 94 atoms): 182 to 243 s each on 16 vCPUs (AMD EPYC).", "optB88-vdW single point on a slab in our DFT code, with a search for lower electronic states, 2 runs (92 to 94 atoms): 72 to 87 s each on 16 vCPUs (AMD EPYC, Intel Xeon).", "RPBE single point on a slab in our DFT code, with a search for lower electronic states, 2 runs (92 to 94 atoms): 46 to 74 s each on 16 vCPUs (AMD EPYC).", "rev-vdW-DF2 force constants of an adsorbate by finite differences in our DFT code (94 atoms): 642 s on 16 vCPUs (Intel Xeon)."]}